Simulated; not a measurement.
{"formula": "KPb2P5O15", "space_group": "Pc", "property": "orbital make-up of the electronic states", "method": {"name": "r²SCAN, with Löwdin's projections of the states", "program": "our DFT code", "known_error": "In our tests on 61 crystals, our DFT code and VASP agreed within 0.05 eV on a centre and 1 point on a share nine times in ten, but another choice of orbitals often changes a share by 10 to 60% of itself, and typically moves a centre by 0.1 eV, or by 0.3 for an early metal's d and 0.7 for a metal's p."}, "notes": ["Our DFT code projects the states on free atoms' orbitals, made orthogonal by Löwdin's method, and our own script averages over energy, so counts and shares are approximate.", "A shell's centre is the mean energy of the middle 80% of its filled states, over all its element's atoms, and its marks are the means around their 10% and 90% points. Its count includes its share of the bonds, so a formally empty shell has one too.", "Energies are from the valence-band top, and states are counted down to −12 eV, or −17 for K 3p and Pb 6s. A shell may have gaps between its marks, so its centre is a mean and needn't be a level. Weight in a distant band can pull a mark far out, and the centre too.", "The shares of the highest filled and the lowest empty state are means over any states that are degenerate with them. Those within 0.3 eV can differ, since a flatter band nearby can outweigh that state.", "The rest of the states lies in shells that aren't named, such as most elements' outer s, or in no orbital, as between the atoms. Most metals' empty p shells aren't projected on, so their neighbours' counts and shares take in part of that weight.", "These states are calculated without spin–orbit coupling, which would split Pb 6p.", "The remaining notes are on the crystal's structure and ground state.", "The gap in r²SCAN is typically 20 to 30% too narrow, by our tests.", "With spin–orbit coupling a gap in r²SCAN is usually too narrow, so it needn't be nearer the real one than the gap without."], "caution": "Some of these results are doubtful; see the notes after them.", "values": {"filled_shells": {"K 3p": {"electrons_per_atom": 6.0, "centre_eV": -10.98, "lower_mark_eV": -11.1, "upper_mark_eV": -10.9}, "Pb 6s": {"electrons_per_atom": 1.9, "centre_eV": -4.73, "lower_mark_eV": -7.3, "upper_mark_eV": -0.4}, "Pb 6p": {"electrons_per_atom": 0.8, "centre_eV": -3.75, "lower_mark_eV": -6.1, "upper_mark_eV": -1.3}, "P 3p": {"electrons_per_atom": 1.1, "centre_eV": -5.92, "lower_mark_eV": -10.5, "upper_mark_eV": -2.1}, "O 2p": {"electrons_per_atom": 5.0, "centre_eV": -3.14, "lower_mark_eV": -7.5, "upper_mark_eV": -0.8}}, "shares_within_0.3_eV_of_the_valence_band_top_percent": {"O 2p": 80, "Pb 6s": 16, "P 3p": 1, "Pb 6p": 1, "the rest": 2}, "shares_within_0.3_eV_of_the_conduction_band_bottom_percent": {"Pb 6p": 74, "O 2p": 6, "P 3p": 2, "the rest": 18}, "shares_of_the_highest_filled_state_percent": {"O 2p": 77, "Pb 6s": 19, "P 3p": 1, "the rest": 2}, "shares_of_the_lowest_empty_state_percent": {"Pb 6p": 76, "O 2p": 4, "P 3p": 3, "the rest": 17}}, "structure": {"cell": {"a": 8.519, "b": 7.152, "c": 13.515, "beta": 128.43}, "sites": [["K", "2a", 0.0022, 0.1399, 0.0012], ["Pb", "2a", 0.1754, 0.329, 0.361], ["Pb", "2a", 0.5906, 0.3543, 0.281], ["P", "2a", 0.0934, 0.406, 0.5957], ["P", "2a", 0.3872, 0.1459, 0.9818], ["P", "2a", 0.4222, 0.1563, 0.7801], ["P", "2a", 0.7578, 0.3585, 0.6105], ["P", "2a", 0.8073, 0.0363, 0.189], ["O", "2a", 0.1965, 0.4365, 0.1887], ["O", "2a", 0.2428, 0.2344, 0.6396], ["O", "2a", 0.2693, 0.0217, 0.4654], ["O", "2a", 0.3279, 0.214, 0.8501], ["O", "2a", 0.3745, 0.31, 0.0454], ["O", "2a", 0.4227, 0.0506, 0.2692], ["O", "2a", 0.5637, 0.3464, 0.4803], ["O", "2a", 0.6045, 0.27, 0.8331], ["O", "2a", 0.6149, 0.0889, 0.0503], ["O", "2a", 0.7857, 0.1843, 0.695], ["O", "2a", 0.8016, 0.1138, 0.2895], ["O", "2a", 0.8111, 0.4721, 0.1893], ["O", "2a", 0.9301, 0.3077, 0.5997], ["O", "2a", 0.9828, 0.0863, 0.1949], ["O", "2a", 0.9981, 0.4475, 0.461]], "relaxed_in": "r²SCAN", "starting_structure": "a measured one from the Crystallography Open Database"}, "ground_state": {"method": "r²SCAN", "program": "our DFT code", "energy_above_hull_meV_per_atom": 10, "magnetic_order": "none"}, "notes_on_the_results": {"notes": ["What a shell has below the lowest energy that is counted, as in the 2s bands of N, O and F, is left out, so its count can be short. That limit may run through a band here, so the marks and centres of P 3p may depend on it.", "The highest energy at which K 3p holds most of the states is −10.88 eV, with no empty range between that and the next filled states.", "The remaining notes are on the crystal's structure and ground state.", "The ground state's band edges weren't searched for again with spin–orbit coupling, so its gap with that may be too wide."]}, "run_times": {"this_property": ["Our DFT code, r²SCAN single point with density of states (46 atoms, 36 k-points, 336-point k-mesh for the density of states): 4.5 min on 16 vCPUs (AMD EPYC)."]}}